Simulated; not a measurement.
{"formula": "Ba2ZnS3", "space_group": "Pnma", "property": "electric field gradients and quadrupole couplings", "method": {"name": "r²SCAN+rVV10", "program": "dft", "known_error": "In our tests on 74 crystals, 83 quadrupole couplings of various elements lay typically 10% from the measured ones, and within 25% four times in five, though small ones can be far off."}, "notes": ["The gradients are for atoms at rest. Vzz is the tensor's principal value of largest size. A coupling is the size of eQVzz/h, for the isotope's tabulated quadrupole moment Q (Stone, IAEA, INDC(NDS)-0833, 2021). A site's number counts its element's sites in the structure's order.", "The remaining notes are on the crystal's structure and ground state.", "The gap in r²SCAN+rVV10 is typically 20 to 30% too narrow, by our tests."], "caution": "Some of these results are doubtful; see the notes after them.", "values": {"sites": {"Ba1": {"Vzz_1e21_V_per_m2": -8.08, "asymmetry": 1.0, "isotope": "137Ba", "quadrupole_coupling_size_MHz": 46.1, "highest_NQR_line_MHz": 26.6}, "Ba2": {"Vzz_1e21_V_per_m2": 2.1, "asymmetry": 0.13, "isotope": "137Ba", "quadrupole_coupling_size_MHz": 12.0, "highest_NQR_line_MHz": 6.01}, "Zn": {"Vzz_1e21_V_per_m2": -3.44, "asymmetry": 0.16, "Vzz_axis": "at 32° to its shortest bond (to S)", "isotope": "67Zn", "quadrupole_coupling_size_MHz": 10.1, "highest_NQR_line_MHz": 3.03}, "S1": {"Vzz_1e21_V_per_m2": 6.18, "asymmetry": 0.13, "isotope": "33S", "quadrupole_coupling_size_MHz": 10.4, "highest_NQR_line_MHz": 5.2}, "S2": {"Vzz_1e21_V_per_m2": 9.22, "asymmetry": 0.6, "isotope": "33S", "quadrupole_coupling_size_MHz": 15.5, "highest_NQR_line_MHz": 8.18}, "S3": {"Vzz_1e21_V_per_m2": 6.07, "asymmetry": 0.41, "isotope": "33S", "quadrupole_coupling_size_MHz": 10.2, "highest_NQR_line_MHz": 5.23}}}, "structure": {"cell": {"a": 12.024, "b": 4.188, "c": 12.596}, "sites": [["Ba", "4c", 0.0114, 0.25, 0.1741], ["Ba", "4c", 0.1732, 0.25, 0.5184], ["Zn", "4c", 0.2551, 0.25, 0.804], ["S", "4c", 0.1354, 0.25, 0.9474], ["S", "4c", 0.2759, 0.25, 0.2091], ["S", "4c", 0.44, 0.25, 0.8602]], "relaxed_in": "r²SCAN+rVV10", "starting_structure": "a measured one from the Crystallography Open Database"}, "ground_state": {"method": "r²SCAN+rVV10", "program": "dft", "energy_above_hull_meV_per_atom": 0, "magnetic_order": "none"}, "notes_on_the_results": {"notes": ["Where the asymmetry is near 1, Vzz's sign and axis say little."]}, "run_times": {"this_property": ["r²SCAN+rVV10 single point with electric field gradients (24 atoms, 81 k-points): 17 s on 16 vCPUs (AMD EPYC)."]}}